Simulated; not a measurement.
{"formula": "C5H4O3", "space_group": "P2_12_12_1", "property": "effective masses", "method": {"name": "r²SCAN+rVV10 without spin–orbit coupling or phonons, as the bare bands' conductivity masses, averaged over each edge's carriers at 300 K", "program": "The DFT code and BoltzTraP2 26.3.1"}, "notes": ["A carrier's mass is the harmonic mean over directions.", "The distance to the next band is the least at one k-point, among the states within 0.1 eV of the edge.", "Coordinates of k are in the reciprocal axes of the conventional cell.", "The remaining notes are on the crystal's structure and ground state.", "In a crystal of molecules, the gap in r²SCAN+rVV10 was typically 35 to 45% narrower than by G₀W₀ in our tests."], "structure": {"cell": {"a": 5.38, "b": 7.132, "c": 12.126}, "sites": [["C", "4a", 0.0055, 0.0946, 0.0342], ["C", "4a", 0.1083, 0.0879, 0.539], ["C", "4a", 0.133, 0.8912, 0.1987], ["C", "4a", 0.142, 0.2322, 0.7059], ["C", "4a", 0.1582, 0.9796, 0.0875], ["H", "4a", 0.0355, 0.3071, 0.2921], ["H", "4a", 0.0476, 0.1408, 0.9512], ["H", "4a", 0.1646, 0.6426, 0.4279], ["H", "4a", 0.1383, 0.9897, 0.2678], ["O", "4a", 0.0032, 0.7109, 0.8866], ["O", "4a", 0.0086, 0.0542, 0.4526], ["O", "4a", 0.0783, 0.3377, 0.7777]], "relaxed_in": "r²SCAN+rVV10", "starting_structure": "a measured one from the Crystallography Open Database"}, "values": {"electron_mass_mₑ": 4.7, "electron_masses_by_direction_mₑ": {"along a": 1.9, "along b": 15, "along c": 27}, "electron_density_of_states_mass_mₑ": 7.5, "effective_density_of_conduction_states_at_300_K_per_cm3": 5.1e+20, "conduction_bottom_at": "near k = (0.47, 0.03, 0.06)", "distance_to_the_next_conduction_band_eV": 0.0, "hole_mass_mₑ": 5.7, "hole_masses_by_direction_mₑ": {"along a": 4.0, "along c": 6.8, "along b": 7.7}, "hole_density_of_states_mass_mₑ": 9.2, "effective_density_of_valence_states_at_300_K_per_cm3": 7e+20, "valence_top_at": "near k = (0.47, 0.03, 0.06)", "distance_to_the_next_valence_band_eV": 0.0}, "ground_state": {"method": "r²SCAN+rVV10", "program": "dft", "energy_above_hull_meV_per_atom": 247, "magnetic_order": "none"}, "notes_on_the_results": {"notes": ["Two bands meet at the conduction bottom, to within 5 meV.", "The remaining notes are on the crystal's structure and ground state.", "Its volume ends 5% smaller than in the measured structure from which it began. The calculation leaves out thermal and zero-point expansion."], "on_the_method": {"known_error": "We have no test on crystals of molecules or on bands as narrow as its electrons' and holes', whose masses depend strongly on the functional, and whose real carriers often hop as small polarons."}}, "run_times": {"this_property": ["r²SCAN+rVV10 single point with band energies, 6 runs (48 atoms, 24 k-points): from 16 s (bands at 2 k-points) to 93 s (bands at 320 k-points) on 16 vCPUs, summing to 4.8 min.", "BoltzTraP2, band interpolation and Boltzmann transport (48 atoms, 12 bands, 420 irreducible k-points): 5 s on 4 vCPUs (Intel Xeon).", "Together these used 77 vCPU-minutes."]}}